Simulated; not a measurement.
{"fragment": "Rh(acac)(CO)2", "formula": "RhC7H7O4", "abbreviations": {"acac": "acetylacetonate, C5H7O2"}, "face": "MnP-type RhSi(011)", "about": "Part of a network of reactions for the thermal atomic layer deposition of RhSi on itself. The slab was cut from the crystal at rev-vdW-DF2's lattice (a = 5.570, b = 3.107, c = 6.393 Å), and is 7.0 Å thick, with its lowest 50% of atoms held and Si outermost. In rev-vdW-DF2 it had the lowest surface energy of 38 endings of 9 low-index faces that aren't polar, each in its smallest cell, at chemical potentials midway between those of the film's equilibria with its two neighbouring solids. In rev-vdW-DF2's tests of this slab with Cl, CO and an adatom, a finer k-mesh than the energies' moved an energy of adsorption by up to 0.02 eV (1.2%), and more held layers by 0.05 eV (3.8%), where the percentages are of those energies' mean size. The film is taken to be this form of the crystal, though it may grow in another, or be amorphous.", "method": "Plane-wave PAW DFT. rev-vdW-DF2 made the structures and vibrations, from starts that learned potentials proposed, and r²SCAN+rVV10, optB88-vdW and RPBE are single points on those structures. optB88-vdW is close kin to rev-vdW-DF2, so their agreement shows little, and RPBE has no dispersion, so it binds large fragments too weakly. A star marks what is adsorbed. Each fragment is alone in its cell on a clean face, where a film that grows is crowded and rough. Energies are electronic, with no zero-point energy unless they say so. The slab is Rh48Si48, with its lowest 48 atoms held, in a cell of 1.58 nm² by 25 Å, with a dipole correction. Its k-mesh is 2×2 shifted for structures and 2×2 shifted for energies, which are extrapolated from a Gaussian smearing of 0.2 eV. Each energy had a search for lower electronic states. rev-vdW-DF2's also tested for a magnet, and the other methods have spin only where it found one. Free molecules and solids were relaxed in rev-vdW-DF2 too, in cells and meshes of their own, and each method has one cutoff for them and the slab. Atoms count as bonded within 1.22 times the sum of their covalent radii plus 0.1 Å, and hollows of different stacking aren't told apart. Wavenumbers are with the slab held still, so by the reduced mass the stretch of a bond to one of its atoms is too low, by up to about half where that atom is much the lighter.", "search": "The learned potential PET-MAD relaxed 112 starts, which were made by bringing the free molecule down onto the face, and as that could put its centre on the slab, 72 more that were docked. It then tried 96 changes to the lowest. Another learned potential relaxed 144 more starts. DFT relaxed 4 of the proposed structures.", "known_errors": ["Against 9 binding energies of H, O and small molecules on Ru, Rh and Ir, derived from measurements, the mean absolute error was 0.33 eV (29% of the mean size) in rev-vdW-DF2, 0.49 (43%) in r²SCAN+rVV10, 0.33 (29%) in optB88-vdW and 0.29 (25%) in RPBE. In rev-vdW-DF2, all of them were too strong. RPBE's error is mostly that of NH₃ and two alkanes, which it binds too weakly or not at all. In rev-vdW-DF2, 7 differences between them of over 0.2 eV (0.61 on average) were 25% off, and 100% had the right sign. So rev-vdW-DF2 missed our pass mark (0.2 eV and 25%, with differences under 50% off and 85% right in sign). Trends between faces are barely tested. No measured case had a halogen, a precursor or a large ligand, or was on Mo or a compound.", "In all 26 whole reactions that were checked against tabulated enthalpies (of metal halides, carbonyls and RuO₄), all four methods put the way from the gaseous precursor to the film too far uphill, by a mean 1.6 to 1.9 eV a molecule (47% to 57% of the mean size). Their spread doesn't show this error, and how it's shared among the steps is unknown.", "A random 75 early fragments were searched again, about three times as hard and from another seed. In rev-vdW-DF2 that found a state over 0.1 eV lower (3% of a mean formation energy) in 6 of them, by at most 0.8 eV. The larger ones among them had had about 50 to 65 starts on PET-MAD, where later ones have 112."], "adsorption_energy_eV": {"reaction": "Rh(acac)(CO)2(g) → Rh(acac)(CO)2*", "rev-vdW-DF2": -2.92, "r²SCAN+rVV10": -3.29, "optB88-vdW": -2.93, "RPBE": -0.91, "range": "2.38 eV, 95% of their mean size (0.37 eV without RPBE)", "signs": "agree"}, "formation_energy_eV": {"reaction": "Rh(solid) + 7 CH4(g) + 4 H2O(g) → Rh(acac)(CO)2* + 14.5 H2(g)", "rev-vdW-DF2": 6.81, "r²SCAN+rVV10": 7.69, "optB88-vdW": 6.42, "RPBE": 9.49, "range": "3.07 eV, 40% of their mean size (1.27 eV without RPBE)", "signs": "agree"}, "desorption": {"about": "Whole, by detailed balance with an ideal gas, assuming that every collision sticks with no barrier, on 15 sites a nm². It may react sooner. The adsorbate's atoms vibrate harmonically on a rigid slab, with imaginary modes and those under 50 cm⁻¹ raised to that, which understates the entropy of what is loosely bound.", "°C": [200, 300, 400], "rev-vdW-DF2_zero_point_change_on_adsorbing_eV": -0.05, "free_energy_of_adsorption_at_10_Pa_eV": {"rev-vdW-DF2": [-1.5, -1.21, -0.91], "r²SCAN+rVV10": [-1.87, -1.58, -1.29], "optB88-vdW": [-1.51, -1.21, -0.92], "RPBE": [0.51, 0.8, 1.09]}, "log10_rate_constant_per_s": {"rev-vdW-DF2": [-12.3, -6.9, -3.2], "r²SCAN+rVV10": [-16.2, -10.2, -6.0], "optB88-vdW": [-12.4, -7.0, -3.3], "RPBE": [9.1, 10.7, 11.8], "range": [25.3, 20.9, 17.8], "range_without_RPBE": [3.9, 3.3, 2.8]}}, "in_rev-vdW-DF2": {"bonded": "Rh to 4 Rh and 2 Si; O to 1 Si; C to 1 Rh (×2)", "bonds_to_the_slab_Å": {"Rh1–Si(s)": [2.35, 2.47], "Rh1–Rh(s)": [2.71, 2.8, 2.81, 2.94], "O15–Si(s)": [1.71], "C16–Rh(s)": [2.22], "C18–Rh(s)": [2.03]}, "own_bonds_Å": {"C2–C6": 1.5, "Rh1–O7": 2.25, "C6–O7": 1.26, "C6–C8": 1.44, "C8–C10": 1.37, "C10–C11": 1.49, "C10–O15": 1.34, "Rh1–C16": 1.97, "C16–O17": 1.17, "Rh1–C18": 2.05, "C18–O19": 1.18}, "bader_charge_e": -1.26, "bader_charges_e": {"Rh1": 0.07, "C2": -0.01, "C6": 0.85, "O7": -1.09, "C8": -0.03, "C10": 0.61, "C11": 0.02, "O15": -1.35, "C16": 0.82, "O17": -1.11, "C18": 0.83, "O19": -1.09}, "work_function_eV": {"clean": 4.84, "with_it": 4.65}, "d_band_centre_of_the_bonded_atoms_when_clean_eV": -2.07, "largest_move_of_a_slab_atom_Å": 0.31, "wavenumbers_cm-1": "45 53 55 63 73 102 112 116 129 138 146 153 170 185 199 222 235 319 342 355 361 380 415 428 470 482 498 527 618 632 800 906 916 992 999 1009 1013 1170 1219 1335 1342 1356 1401 1409 1418 1424 1503 1588 1813 1839 2908 2919 2976 2997 3048 3054 3094", "poses_and_their_eV_above_it_on_the_structures_mesh": [["Rh to 4 Rh and 2 Si; O to 1 Si; C to 1 Rh (×2)", 0.0], ["Rh to 3 Rh and 2 Si; O to 1 Si; C to 1 Rh", 0.02], ["Rh to 3 Rh and 2 Si; O to 1 Si; C to 1 Rh", 0.14]], "structure_Å": "Rh1 0.00 0.00 1.01; C2 -1.69 2.03 3.56; H3 -0.60 1.95 3.60; H4 -2.09 2.37 4.52; H5 -1.95 2.80 2.81; C6 -2.30 0.71 3.14; O7 -1.59 -0.17 2.59; C8 -3.71 0.53 3.36; H9 -4.19 1.27 4.01; C10 -4.55 -0.37 2.76; C11 -6.02 -0.35 2.98; H12 -6.36 -1.34 3.32; H13 -6.53 -0.16 2.01; H14 -6.33 0.41 3.70; O15 -4.12 -1.33 1.93; C16 1.58 0.97 1.66; O17 2.08 1.57 2.54; C18 0.18 -1.99 1.46; O19 0.03 -2.60 2.45; Si(s) 0.14 -0.05 -1.46; Rh(s) 0.25 2.33 -0.77; Rh(s) 0.75 -2.25 -0.48; Rh(s) -1.90 -1.26 -0.65; Rh(s) 2.33 0.36 -0.33; Si(s) -1.78 1.15 0.00; Si(s) -4.15 -1.48 0.23"}, "run_times": ["a search for a fragment's poses with the learned potential PET-MAD (115 atoms): 1,617 s on 16 vCPUs (AMD EPYC).", "relaxations with a learned potential, and not DFT (115 atoms): 41 s on one shared H100.", "rev-vdW-DF2 relaxation of a slab, 5 runs (96 to 115 atoms): 34 to 771 s each on 16 vCPUs (AMD EPYC, Intel Xeon).", "rev-vdW-DF2 single point on a slab, with a search for lower electronic states, 4 runs (96 to 115 atoms): 30 to 289 s each on 16 vCPUs (AMD EPYC).", "r²SCAN+rVV10 single point on a slab, with a search for lower electronic states, 2 runs (96 to 115 atoms): 138 to 252 s each on 16 vCPUs (AMD EPYC).", "optB88-vdW single point on a slab, with a search for lower electronic states, 2 runs (96 to 115 atoms): 26 to 72 s each on 16 vCPUs (AMD EPYC, Intel Xeon).", "RPBE single point on a slab, with a search for lower electronic states, 2 runs (96 to 115 atoms): 19 to 37 s each on 16 vCPUs (AMD EPYC).", "rev-vdW-DF2 force constants of an adsorbate by finite differences in the DFT code, 4 runs (115 atoms): 570 to 915 s each on 16 vCPUs (AMD EPYC, Intel Xeon)."]}